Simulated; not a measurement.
{"formula": "CdSnO3", "space_group": "R-3", "property": "Seebeck coefficient against doping and temperature", "of": {"carriers": "electrons"}, "method": {"name": "Boltzmann equation at a constant relaxation time, on r²SCAN's bands with spin–orbit coupling", "program": "The DFT code and BoltzTraP2 26.3.1", "known_error": "In our only tests with gaps over 1 eV in r²SCAN, on three oxides and TiCoSb, whose gaps reach 2.2 eV, it fell short of all 14 measured coefficients, typically by a third."}, "notes": ["BoltzTraP2 interpolated the bands from 256 k-points that symmetry leaves distinct, and misses further points near the edges by about 2 meV.", "Each mass is that of one parabolic band with as many electrons and the same conductivity or Seebeck coefficient.", "The values without an axis are for grains of all orientations side by side.", "While one sign of carrier conducts, the coefficient depends on how the relaxation time changes with energy, and not on its length. The second set of values has scattering in proportion to the density of states, which in doped crystals missed measurements by more, nearly always falling short, and sometimes had the wrong sign.", "The highest power factor is sought among the dopings of 10¹⁷ to 10²¹ per cm³ that give the coefficient the carriers' own sign, and leave the Fermi level within 0.5 eV of the gap.", "Doping only moves the Fermi level in the static crystal's bands, which is crude at 10²¹ per cm³. Phonon drag and polarons are left out, and whether the crystal can be so doped or so heated isn't calculated.", "The remaining notes are on the crystal's structure and ground state.", "The gap of an oxide of Zn, Cd, In or tetravalent Sn in r²SCAN is often half the real one."], "caution": "Some of these results are doubtful; see the notes after them.", "structure": {"cell": {"a": 5.476, "c": 15.021}, "sites": [["Cd", "6c", 0, 0, 0.1343], ["Sn", "6c", 0, 0, 0.3458], ["O", "18f", 0.0202, 0.3847, 0.9235]], "relaxed_in": "r²SCAN", "starting_structure": "a calculated one from the Materials Project"}, "values": {"net_doping_per_cm3": [1e+18, 1e+19, 1e+20, 1e+21], "seebeck_coefficient_microvolt_per_K": {"300 K": [-293, -120, -31, null], "600 K": [-383, -195, -62, null], "900 K": [-437, -245, -90, null]}, "seebeck_coefficient_with_scattering_by_density_of_states_microvolt_per_K": {"300 K": [-244, -85, -15, null], "600 K": [-332, -149, -33, null], "900 K": [-384, -194, -51, null]}, "seebeck_coefficient_by_axis_microvolt_per_K": {"a": {"300 K": [-293, -120, -31, null], "600 K": [-383, -195, -62, null], "900 K": [-438, -245, -90, null]}, "c": {"300 K": [-293, -120, -31, null], "600 K": [-383, -194, -62, null], "900 K": [-437, -244, -90, null]}}, "conductivity_over_relaxation_time_1e18_per_ohm_m_s": {"300 K": [0.13, 1.3, 11, null], "600 K": [0.13, 1.2, 11, null], "900 K": [0.12, 1.2, 11, null]}, "conductivity_over_relaxation_time_by_axis_1e18_per_ohm_m_s": {"a": {"300 K": [0.13, 1.3, 11, null], "600 K": [0.13, 1.2, 11, null], "900 K": [0.12, 1.2, 11, null]}, "c": {"300 K": [0.13, 1.3, 11, null], "600 K": [0.12, 1.2, 11, null], "900 K": [0.12, 1.2, 10, null]}}, "fermi_level_above_the_conduction_band_bottom_eV": {"300 K": [-0.02, 0.07, 0.34, null], "600 K": [-0.1, 0.04, 0.33, null], "900 K": [-0.2, 0.0, 0.32, null]}, "conductivity_mass_in_electron_masses": {"300 K": [0.21, 0.22, 0.26, null], "600 K": [0.22, 0.23, 0.26, null], "900 K": [0.23, 0.24, 0.26, null]}, "seebeck_mass_in_electron_masses": {"300 K": [0.21, 0.21, 0.22, null], "600 K": [0.21, 0.21, 0.23, null], "900 K": [0.22, 0.22, 0.23, null]}, "highest_power_factor_over_relaxation_time_1e10_W_per_m_K2_s": {"300 K": 1.9, "600 K": 5.2, "900 K": 9.3}, "doping_at_that_power_factor_per_cm3": {"300 K": 9e+18, "600 K": 2e+19, "900 K": 4e+19}, "seebeck_coefficient_at_that_power_factor_microvolt_per_K": {"300 K": -130, "600 K": -136, "900 K": -136}, "gap_of_these_bands_eV": 1.8}, "ground_state": {"method": "r²SCAN", "program": "dft", "energy_above_hull_meV_per_atom": 1, "magnetic_order": "none"}, "notes_on_the_results": {"notes": ["The bands have a gap of 1.80 eV, against a gap of 1.80 eV without spin–orbit coupling.", "Within 0.3 eV of their bottom, the conduction bands have minima at Γ (one valley).", "A null Seebeck coefficient at one doping is where the Fermi level would lie over 0.5 eV beyond the gap, which wasn't calculated."]}, "run_times": {"this_property": ["r²SCAN+SOC single point with band energies, 3 runs (10 atoms, 81 k-points): from 10 s (bands at 28 k-points) to 24 s (bands at 200 k-points) on 16 vCPUs (AMD EPYC), summing to 46 s.", "BoltzTraP2, band interpolation and Boltzmann transport (10 atoms, 10 bands, 256 irreducible k-points): 8 s on 4 vCPUs (AMD EPYC).", "BoltzTraP2, band interpolation and search for valleys (10 atoms, 10 bands, 256 irreducible k-points): 4 s on 4 vCPUs (AMD EPYC).", "Together these used 13 vCPU-minutes."]}}